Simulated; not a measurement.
{"formula": "Ca2CrN2", "space_group": "C2/m", "property": "Bader charges", "method": {"name": "r²SCAN, with Bader's analysis of the density", "program": "our DFT code", "known_error": "In our tests on over 100 crystals, our DFT code's and VASP's mean charges of an element differed by 0.01 e in the median, and by about 0.3 e at most, in perchlorates, where our DFT code's match a calculation with all the electrons."}, "notes": ["A Bader charge is not an oxidation state: in a salt it's usually smaller, and in an alloy it also counts how the atoms share the space.", "Our own script averages the atoms' charges, and gives any maximum of the density on a bond between two like atoms of a non-metal or metalloid to those atoms.", "Electrons between the atoms, as in an electride, count as an atom's unless the density has a maximum there.", "The remaining notes are on the crystal's structure and ground state.", "r²SCAN can give a metal moments that are too large, or that the real one lacks, and can choose the wrong order.", "r²SCAN puts the magnetic metals Cr, Fe and Co too low in energy beside many of their compounds, so this crystal's energy above the hull may be too high."], "caution": "The crystal's structure or ground state is in some doubt; see the notes after the results.", "structure": {"cell": {"a": 10.91, "b": 5.001, "c": 6.526, "beta": 119.14}, "sites": [["Ca", "4i", 0.0317, 0, 0.2732], ["Ca", "4i", 0.3226, 0, 0.8818], ["Cr", "4i", 0.3671, 0, 0.3704], ["N", "4i", 0.1951, 0, 0.1331], ["N", "4i", 0.4894, 0, 0.7057]], "relaxed_in": "r²SCAN", "starting_structure": "a calculated one from the Alexandria database"}, "values": {"mean_charges_e": {"Ca": 1.39, "Cr": 0.68, "N": -1.73}, "mean_basin_volumes_Å3": {"Ca": 13.3, "Cr": 17.9, "N": 16.6}}, "ground_state": {"method": "r²SCAN", "program": "our DFT code", "energy_above_hull_meV_per_atom": 117, "magnetic_order": "antiferromagnetic"}, "notes_on_the_results": {"notes": ["The remaining notes are on the crystal's structure and ground state.", "The ground state's bands, in r²SCAN, touch or overlap only slightly, and that functional can close a real gap."]}, "run_times": {"this_property": ["Our DFT code, r²SCAN single point with Bader charges (10 atoms, 576 k-points, spin-polarised): 79 s on 16 vCPUs (AMD EPYC)."]}}